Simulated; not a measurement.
{"formula": "Ag6Al5", "space_group": "P1", "property": "optical response and colour of a metal", "method": {"name": "r²SCAN", "program": "dft", "known_error": "In our tests on 21 metals, its reflectance near 633 nm missed the measured one by 4 percentage points in the median, but by 19 to 28 in copper, TiN and AuAl₂, and in an earlier test by 38 in VN."}, "notes": ["The spectrum is that of independent particles, without local fields or spin–orbit coupling. The free electrons' damping isn't calculated, but taken as 0.1 eV. The transitions between bands are smeared by 0.1 eV, and their lifetimes, which would smooth peaks and dips, are left out.", "A reflectance is a flat surface's at normal incidence, and the colour is that of its mirror reflection in daylight. They and ε are means over polarisations. The film is free-standing and has that mean ε, and the sunlight is AM1.5G. The sphere is far smaller than the wavelength, and a value for a range is a mean over photon energy.", "r²SCAN puts the filled d bands of Ag too high, so any transitions from them begin too low, in a true metal by some tenths of an eV.", "The lowest plasmon is taken as the first energy at which ε₁ rises through zero with an ε₂ under 2, or under 5 if that zero is sharp. The strongest peak of energy loss can lie far higher. Over 8 eV ε₁ often grazes zero, so the plasmon can be many eV wide, and another zero could have counted. Its energy hasn't been tested against measurement."], "caution": "The crystal's structure or ground state is in some doubt; see the notes after the results.", "values": {"unscreened_plasma_energy_of_free_electrons_eV": 5.67, "least_unscreened_plasma_energy_over_polarisations_eV": 5.04, "polarisation_of_plasmon_and_onset": "in the direction in which the crystal conducts best", "lowest_plasmon_eV": 11.66, "interband_onset_eV": null, "reflectance_percent": {"450 nm": 70, "550 nm": 75, "633 nm": 78, "650 nm": 78}, "permittivity_at_633_nm": {"ε1": -21, "ε2": 19}, "interband_ε2": {"0.5 eV": 162, "0.75 eV": 91, "1 eV": 61, "1.25 eV": 42, "1.5 eV": 30, "2 eV": 18, "3 eV": 9.7, "5 eV": 3.4}, "plasmonic_quality_−ε1/ε2_at_633_nm": 1.1, "colour_CIELAB": {"L*": 90, "a*": 0, "b*": 4, "C*": 4}, "sunlight_absorbed_by_an_opaque_piece_percent": 22, "daylight_through_a_10_nm_film_percent": 21, "width_of_hyperbolic_range_eV": 0.0, "absorption_of_a_small_sphere_in_water_um2_per_um3": {"400 to 700 nm": 13, "700 to 1350 nm": 2.2}, "mean_interband_ε2_from_800_to_2500_nm": 69}, "structure": {"cell": {"a": 4.871, "b": 4.967, "c": 7.646, "alpha": 97.71, "beta": 91.34, "gamma": 99.5}, "sites": [["Ag", "1a", 0, 0, 0], ["Ag", "1a", 0.0629, 0.537, 0.1852], ["Ag", "1a", 0.2421, 0.6181, 0.5509], ["Ag", "1a", 0.3652, 0.1704, 0.7238], ["Ag", "1a", 0.4556, 0.7115, 0.9165], ["Ag", "1a", 0.6178, 0.8297, 0.2917], ["Al", "1a", 0.1619, 0.0859, 0.3644], ["Al", "1a", 0.529, 0.2655, 0.0958], ["Al", "1a", 0.7067, 0.3667, 0.4598], ["Al", "1a", 0.8098, 0.9063, 0.6451], ["Al", "1a", 0.9044, 0.4514, 0.8246]], "relaxed_in": "r²SCAN", "starting_structure": "a calculated one from the Alexandria database"}, "ground_state": {"method": "r²SCAN", "program": "dft", "energy_above_hull_meV_per_atom": 44, "magnetic_order": "none"}, "notes_on_the_results": {"notes": ["The free electrons' plasma energy is 5.67 eV (6.4 at 20° from c, 5.5 at 16° from a and 5.0 at 22° from b). The plasmon is given for light polarised in the direction in which the crystal conducts best. With the transitions between bands, the lowest plasmon lies at 11.66 eV, where that polarisation's ε₁ rises through zero and ε₂, with the free electrons' part, is 1.5.", "For light polarised in the direction in which the crystal conducts best, the ε₂ of the transitions between bands is already over 1 at 0.3 eV, the lowest energy that is looked at, so no onset is given. A clear window, in which it stays under 1 just above the plasmon, is looked for only where the plasmon lies under 5 eV.", "At 633 nm, by axis, ε is −26 + 14i at 38° from c, −22 + 19i at 26° from a and −16 + 23i at 49° from b. Depending on the polarisation, the reflectance runs from 71 to 84%, a contrast of 13 points.", "The absorption of a small sphere of it in water has no strong, clear peak between 0.5 and 5 eV, but rises to 156 μm² per μm³ by 5 eV. The sphere's plasmon needs ε₁ near −3.5 and a small ε₂.", "The remaining notes are on the crystal's structure and ground state.", "Another structure of this formula, one from Alexandria in space group Cm, lies 8 meV per atom below the crystal."]}, "run_times": {"this_property": ["r²SCAN single point with independent-particle optics (11 atoms, 360 k-points, 121 bands, k·p interpolation between the k-points): 64 s on 16 vCPUs (AMD EPYC)."]}}